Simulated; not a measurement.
{"formula": "Sr3Pd7Zn2", "space_group": "R-3m", "property": "relaxed structure and formation energy", "method": {"name": "r²SCAN", "program": "dft", "known_error": "On alloys and other crystals with few anions or none in our tests, it missed measured formation enthalpies by 0.05 eV per atom and volumes by 1.5% on average. Its competing phases and elements may have used any of our builds. Put on one zero, their energies agreed within 0.13 meV per atom in nine of ten, but about one magnetic run in fifty ended in another state."}, "notes": ["A learned potential took the relaxation's first steps, and DFT finished it. No distortion of lower symmetry was looked for, except any that an order of spins or orbitals brings, so the crystal may be unstable against one.", "The hull is built from a list of measured and predicted phases of these elements, in the same method. Most of those were relaxed by a learned potential and then loosely by DFT, which in a few left the potential's cell as it was.", "In our tests the cohesive energies of 22 transition metals missed by 0.4 eV per atom on average, and a compound carries its elements' errors in proportion.", "The states at the Fermi level are averaged over about 0.1 eV.", "A label such as Sr1 counts that element's sites, in the structure's order.", "The formation energy is relative to fcc Sr (ferromagnetic in r²SCAN, unlike the real metal; the moments lower that metal by about 8 meV per Sr atom), fcc Pd (ferromagnetic in r²SCAN, unlike the real metal; the moments lower that metal by about 10 meV per Pd atom) and hcp Zn.", "Our list of phases has no other structure of this formula, so none was compared."], "structure": {"cell": {"a": 5.612, "c": 25.447}, "sites": [["Sr", "3a", 0, 0, 0], ["Sr", "6c", 0, 0, 0.1402], ["Pd", "3b", 0, 0, 0.5], ["Pd", "18h", 0.1669, 0.8331, 0.2554], ["Zn", "6c", 0, 0, 0.3331]], "relaxed_in": "r²SCAN", "before_relaxation": {"source": "a guess, made by putting other elements into another crystal's structure, and relaxing or resizing it with learned potentials", "space_group": "R-3m", "cell": {"a": 5.601, "c": 25.477}, "sites": [["Sr", "3a", 0, 0, 0], ["Sr", "6c", 0, 0, 0.1406], ["Pd", "3b", 0, 0, 0.5], ["Pd", "18h", 0.1665, 0.8335, 0.2555], ["Zn", "6c", 0, 0, 0.3332]]}}, "values": {"formation_energy_eV_per_atom": -0.671, "energy_above_hull_meV_per_atom": 0, "cohesive_energy_eV_per_atom": 3.76, "band_gap_eV": 0.0, "states_at_fermi_level_per_eV_per_atom": 0.37, "unenhanced_sommerfeld_coefficient_mJ_per_K2_per_mol_of_atoms": 0.87, "density_g_per_cm3": 8.17, "volume_Å3_per_atom": 19.28, "magnetic_order": "none", "dimensions_of_bonding": 3, "is_polar": false, "nearest_neighbours_Å": {"Pd–Zn": 2.56, "Pd–Pd": 2.78, "Sr–Pd": 3.22, "Sr–Zn": 3.24}, "neighbours": {"Sr1": "6 Zn at 3.24 Å, 12 Pd at 3.44 Å and 2 Sr at 3.57 Å", "Sr2": "12 Pd (6 at 3.22, 3 at 3.31 and 3 at 3.35 Å) and 4 Sr (3 at 3.51 and 1 at 3.57 Å)", "Pd1": "6 Pd at 2.78 Å and 6 Sr at 3.31 Å [icosahedron]", "Pd2": "2 Zn at 2.56 Å, 5 Pd (1 at 2.78, 2 at 2.80 and 2 at 2.81 Å) and 5 Sr (2 at 3.22, 1 at 3.35 and 2 at 3.44 Å) [icosahedron]", "Zn": "6 Pd at 2.56 Å, 3 Sr at 3.24 Å and 3 Zn at 3.24 Å"}, "lowest_mixture_of_other_formulas": [{"formula": "SrPd2", "space_group": "Fd-3m", "share_of_atoms": 0.5, "formation_energy_eV_per_atom": -0.661, "structure_is_from": "the Materials Project"}, {"formula": "SrPd3Zn2", "space_group": "P6/mmm", "share_of_atoms": 0.5, "formation_energy_eV_per_atom": -0.676, "structure_is_from": "Alexandria"}], "energy_above_that_mixture_meV_per_atom": -2}, "notes_on_the_results": {"notes": ["The relaxed crystal is itself among the listed phases, one built by analogy with a form of Sr₃Pd₇Cd₂.", "No lower state came from starting with parallel spins."]}, "run_times": {"relaxation_and_ground_state": ["The learned potential PET-MAD, first guess at the structure, which DFT may not use (12 atoms): 12 s on 4 vCPUs (AMD EPYC).", "r²SCAN single point, 5 runs (12 atoms): from 10 s (49 k-points, spin-polarised) to 20 s (196 k-points, spin-polarised, light settings) on 4 vCPUs (AMD EPYC), summing to 79 s.", "r²SCAN relaxation (12 atoms, 196 k-points, 4 steps): 10 s on 16 vCPUs (AMD EPYC).", "r²SCAN single point with band energies (12 atoms, 196 k-points, bands at 98 k-points): 14 s on 16 vCPUs (AMD EPYC).", "Together these used 12 vCPU-minutes."]}}